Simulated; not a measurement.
{"formula": "Ag2Mn2AlS6", "space_group": "C2/m", "property": "relaxed structure and formation energy", "method": {"name": "r²SCAN", "program": "dft", "known_error": "On magnetic metals in our tests, it missed measured formation enthalpies by 0.08 eV per atom and volumes by 2% on average. Its competing phases and elements may have used one too. Put on one zero, their energies agreed within 0.13 meV per atom in nine of ten, but about one magnetic run in fifty ended in another state."}, "notes": ["A learned potential took the relaxation's first steps, and DFT finished it. No distortion of lower symmetry was looked for, except any that an order of spins or orbitals brings, so the crystal may be unstable against one.", "The hull is built from a list of measured and predicted phases of these elements, in the same method. Most of those were relaxed by a learned potential and then loosely by DFT, which in a few left the potential's cell as it was.", "In our tests the cohesive energies of 22 transition metals missed by 0.4 eV per atom on average, and a compound carries its elements' errors in proportion.", "The states at the Fermi level are averaged over about 0.1 eV.", "A label such as S1 counts that element's sites, in the structure's order.", "Our list of phases has no other structure of this formula, so none was compared.", "Without a U, r²SCAN can turn an insulating sulfide or selenide with moments into a metal, as r²SCAN did GaV₄S₈ in our tests, though most such metals had no gap in HSE06 either.", "r²SCAN can give a metal moments that are too large, or that the real one lacks, and can choose the wrong order."], "caution": "Some of these results are doubtful; see the notes after them.", "values": {"formation_energy_eV_per_atom": -0.729, "energy_above_hull_meV_per_atom": 46, "cohesive_energy_eV_per_atom": 3.78, "band_gap_eV": 0.0, "states_at_fermi_level_per_eV_per_atom": 0.19, "unenhanced_sommerfeld_coefficient_mJ_per_K2_per_mol_of_atoms": 0.44, "density_g_per_cm3": 4.45, "volume_Å3_per_atom": 18.49, "magnetic_order": "ferromagnetic", "kind_of_order_is_decided_in_this_method": true, "net_moment_μB_per_formula_unit": 7.0, "dimensions_of_bonding": 3, "is_polar": false, "nearest_neighbours_Å": {"Mn–S": 2.39, "Al–S": 2.41, "Ag–S": 2.58}, "neighbours": {"Ag": "6 S (2 at 2.58, 2 at 2.78 and 2 at 2.90 Å) and 1 Ag at 3.25 Å [AgS₆ octahedron, uneven bonds, angles 75 to 108°]", "Mn": "6 S (2 at 2.39, 2 at 2.40 and 2 at 2.48 Å) [MnS₆ octahedron, angles 87 to 94°]", "Al": "6 S at 2.41 Å [AlS₆ octahedron, angles 87 to 93°]", "S1": "2 Mn at 2.40 Å, 1 Al at 2.41 Å and 2 Ag at 2.78 Å", "S2": "2 Mn at 2.39 and 2.48 Å, 1 Al at 2.41 Å and 2 Ag at 2.58 and 2.90 Å"}, "shortest_distances_of_other_pairs_Å": {"Mn–Al": 3.47, "Mn–Mn": 3.47, "Ag–Al": 3.69, "Ag–Mn": 3.79}, "lowest_mixture_of_other_formulas": [{"formula": "AgMn2S4", "space_group": "Fd-3m", "share_of_atoms": 0.636, "formation_energy_eV_per_atom": -0.697, "structure_is_by_analogy": true}, {"formula": "AgAlS2", "space_group": "I-42d", "share_of_atoms": 0.364, "formation_energy_eV_per_atom": -0.913, "structure_is_from": "the Materials Project"}], "energy_above_that_mixture_meV_per_atom": 46}, "structure": {"cell": {"a": 6.091, "b": 10.4, "c": 7.816, "beta": 124.75}, "sites": [["Ag", "4g", 0, 0.3437, 0], ["Mn", "4h", 0, 0.3333, 0.5], ["Al", "2c", 0, 0, 0.5], ["S", "4i", 0.4818, 0, 0.7041], ["S", "8j", 0.0037, 0.168, 0.2898]], "relaxed_in": "r²SCAN", "before_relaxation": {"source": "a calculated one from the Alexandria database", "space_group": "C2/m", "cell": {"a": 5.927, "b": 10.317, "c": 7.638, "beta": 106.51}, "sites": [["Ag", "4g", 0, 0.1798, 0], ["Mn", "4h", 0, 0.3391, 0.5], ["Al", "2c", 0, 0, 0.5], ["S", "4i", 0.4037, 0, 0.6768], ["S", "8j", 0.1054, 0.1714, 0.3256]]}}, "notes_on_the_results": {"notes": ["The crystal's relaxation moved far from the starting structure.", "Through its 6 S, Ag shares edges with 3 Ag, 4 Mn and 2 Al, and corners with 4 Mn and 2 Al. Through its 6 S, Mn shares edges with 4 Ag, 3 Mn and 3 Al, and corners with 4 Ag. Through its 6 S, Al shares edges with 4 Ag and 6 Mn, and corners with 4 Ag.", "The formation energy is relative to fcc Ag, antiferromagnetic δ-Mn (lower in r²SCAN than its usual form), fcc Al and orthorhombic S₈.", "It has no gap, as the valence and conduction bands overlap, by at least 0.33 eV."]}, "run_times": {"relaxation_and_ground_state": ["The learned potential PET-OMat, first guess at the structure, which DFT may not use (11 atoms): 11 s on 4 vCPUs (AMD EPYC).", "r²SCAN single point (11 atoms, 45 k-points, spin-polarised): 12 s on 4 vCPUs (AMD EPYC).", "r²SCAN single point, 26 runs (spin-polarised): from 10 s (11 atoms, 245 k-points, light settings) to 86 s (44 atoms, 128 k-points) on 16 vCPUs, summing to 10 min.", "r²SCAN relaxation, 2 runs (11 atoms, 192 k-points, spin-polarised): 20 s (3 steps) and 49 s (14 steps) on 16 vCPUs (AMD EPYC).", "r²SCAN single point with band energies, 4 runs (11 atoms, 8×8×8 k-mesh, spin-polarised): from 21 s (bands at 34 k-points) to 40 s (bands at 366 k-points) on 16 vCPUs (AMD EPYC), summing to 1.9 min.", "Together these used 3.6 vCPU-hours."]}}